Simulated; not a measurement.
{"material": "amorphous Ni₄₀Pd₄₀P₂₀", "nominal_atomic_percent": {"Ni": 40.0, "P": 20.0, "Pd": 40.0}, "how_its_cells_were_made": "The learned potential PET-MAD-S 1.6 cooled 6 melts of about 100 atoms (starting temperature 1600 to 1800 K) at 17 to 19 K/ps, with its pressure corrected to DFT's, to 45% of their starting temperature, and then to 300 K in a few ps. VASP, in r²SCAN at one k-point, without spin, then relaxed each glass's atoms and volume at 0 K. So fast a quench leaves more disorder than a real glass has, and the composition may really crystallise or unmix.", "cell": "Number 3 of 6. One cell's values scatter about the glass's.", "atoms_in_the_cell": {"Ni": 40, "P": 20, "Pd": 40}, "structure": {"method": "A learned potential's quench, relaxed in r²SCAN by VASP.", "cubic_cell_side_angstrom": 10.89, "positions_angstrom": {"Ni": [[10.01, 6.78, 0.98], [10.03, 10.76, 9.83], [2.71, 6.36, 10.32], [0.55, 7.52, 10.1], [0.45, 2.73, 1.23], [9.42, 2.78, 5.65], [1.3, 1.05, 10.39], [1.61, 7.27, 1.65], [0.77, 9.42, 8.6], [3.43, 8.79, 7.58], [4.8, 9.14, 5.66], [9.14, 8.43, 10.28], [5.46, 9.76, 2.21], [7.96, 3.06, 3.58], [3.14, 7.07, 5.59], [3.0, 10.52, 9.25], [4.83, 5.19, 5.29], [2.73, 4.78, 4.12], [2.33, 0.08, 7.03], [5.33, 5.52, 2.68], [3.02, 5.21, 1.63], [4.68, 0.81, 6.86], [7.16, 8.55, 6.61], [3.49, 1.27, 0.19], [5.29, 10.44, 10.68], [6.7, 8.5, 0.38], [0.56, 5.06, 2.32], [9.81, 1.49, 2.81], [3.86, 5.08, 8.55], [1.53, 0.58, 1.98], [6.86, 8.99, 4.21], [5.02, 7.41, 4.11], [7.69, 10.37, 9.78], [8.09, 4.42, 6.96], [1.49, 4.33, 8.19], [4.34, 7.52, 1.54], [9.63, 4.4, 0.51], [7.72, 6.56, 8.08], [5.72, 9.89, 8.15], [0.95, 4.81, 5.84]], "P": [[6.86, 4.09, 5.19], [3.68, 0.27, 2.17], [7.19, 8.42, 9.02], [2.44, 8.32, 9.43], [4.78, 0.9, 9.1], [0.83, 5.5, 0.2], [2.98, 4.96, 6.56], [6.12, 5.21, 8.73], [7.17, 10.68, 0.98], [10.29, 4.16, 7.26], [10.52, 1.05, 4.9], [10.52, 0.76, 0.85], [10.58, 7.88, 2.68], [6.4, 10.49, 6.07], [0.69, 0.65, 8.39], [3.17, 6.66, 3.23], [6.34, 7.66, 2.42], [4.74, 3.81, 1.39], [9.71, 3.68, 2.51], [2.62, 9.35, 5.67]], "Pd": [[2.98, 2.69, 2.4], [10.13, 5.57, 9.2], [9.9, 6.49, 6.67], [7.54, 0.46, 3.18], [0.83, 2.19, 6.67], [5.24, 6.9, 7.2], [8.51, 8.94, 2.07], [4.83, 0.49, 4.23], [9.28, 8.96, 7.85], [9.36, 0.94, 7.62], [9.61, 5.02, 4.4], [3.33, 2.79, 5.67], [0.18, 9.4, 0.87], [0.76, 3.01, 3.96], [5.34, 3.16, 3.74], [10.51, 2.8, 9.34], [4.73, 8.06, 9.74], [7.86, 3.85, 9.43], [1.6, 6.85, 7.71], [7.81, 6.27, 10.66], [6.91, 1.49, 8.52], [10.81, 10.04, 3.53], [8.01, 6.15, 2.5], [0.93, 6.81, 4.25], [5.56, 3.55, 7.21], [8.77, 10.43, 5.45], [2.23, 3.72, 10.56], [9.22, 7.91, 4.54], [8.46, 1.65, 0.24], [2.94, 9.09, 3.4], [7.17, 6.35, 5.23], [2.03, 0.6, 4.55], [5.66, 1.55, 1.56], [7.12, 3.89, 1.3], [5.14, 3.06, 10.05], [0.48, 8.89, 6.07], [2.95, 2.18, 8.44], [7.09, 1.75, 5.72], [5.16, 5.65, 10.83], [2.91, 9.44, 0.65]]}}, "density": {"method": "The volume that VASP's r²SCAN gave after the learned potential's quench.", "known_error": "Against 31 measured amorphous metals it was 3% high on average, and its root-mean-square error in a change was 9%.", "g_per_cm3": 9.29}, "resistivity": {"method": "Calculated by the Kubo–Greenwood formula, in r²SCAN without spin, by our plane-wave PAW DFT code, at 500 eV on a shifted 3×3×3 mesh. The formula's delta function is broadened to a half-width of 0.1 eV at 1/e of its height. The conductivity is averaged over the axes. The structure is VASP's relaxed one, with no thermal motion, so the temperature enters only by the Fermi function. Spin–orbit coupling, localisation beyond the cell, and a real sample's impurities, voids and surfaces are left out.", "known_error": "It narrowly missed our bar on 93 measured amorphous metals with under 40% of Mn, Fe and Co. It was about 10% low on average, and the root-mean-square error of the logarithm was 26% (32% among films), against 53% for one constant. By a split made afterwards, the 71 that are based on transition metals give 21% against 28%, with 83% of clearly different pairs in the right order, where our bar is 85%. All ten that measure over 300 µΩ cm came out at 0.4 to 0.7 of that. Only one of the 93 held nitrogen, and none was a boride or phosphide of an early transition metal.", "cautions": ["Some of these results are doubtful; see the notes after them."], "at_300_k_microohm_cm": 128.0, "at_other_broadenings_microohm_cm": {"0.05 eV": 128.0, "0.2 eV": 131.0, "0.4 eV": 138.0}, "notes_on_the_results": {"cautions": ["In this cell, the program found no broadening at which the conductivity is level at 300 K.", "Among the checked alloys that were calculated at 100 to 200 µΩ cm, one constant did as well as this method (22%), so a small difference from another such alloy may not be real."]}}, "density_of_states": {"method": "Our sums over the same levels, in r²SCAN without spin, by our plane-wave PAW DFT code, each broadened by exp(−x²/s²) with s = 0.15 eV, and counting both spins.", "known_error": "It wasn't checked against measurements. A measured Sommerfeld coefficient is larger than the bare one, by the electrons' coupling to vibrations and spins.", "at_the_fermi_level_per_ev_and_atom": 0.59}, "run_times": ["r²SCAN ground state and Kubo–Greenwood sums in our DFT code (100 atoms): 245 s on 16 vCPUs (AMD EPYC)."]}